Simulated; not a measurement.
{"formula": "GdRh2Si2", "space_group": "I4/mmm", "property": "the elastic constants, and the bulk, shear and Young's moduli, in a hybrid", "method": {"name": "small strains in a hybrid, starting from the crystal as relaxed in HSEsol", "program": "dft", "run_in": "HSEsol", "in_general": "The crystal is strained slightly along each independent direction, in the hybrid that relaxed it and its own magnetic order. Each cell's atoms are relaxed on a coarse k-mesh, and r²SCAN's change of stress on a fine one corrects for that, except in a magnetic or correlated insulator, or where a strain nearly closes r²SCAN's gap. The moduli are Hill's means at 0 K. The DFT code relaxes the crystal and each strained cell's atoms, and gives the stresses. Our own scripts combine them and fit the constants.", "caveats": ["Those differ slightly, which adds to the error of any difference between the runs, and can by itself fail a check."]}, "structure": {"cell": {"a": 4.008, "c": 9.937}, "sites": [["Gd", "2a", 0, 0, 0], ["Rh", "4d", 0, 0.5, 0.25], ["Si", "4e", 0, 0, 0.3756]], "relaxed_in": "HSEsol", "starting_structure": "a calculated one from the Materials Project"}, "values": {"bulk_modulus_in_GPa": 175, "shear_modulus_in_GPa": 114, "Young's_modulus_in_GPa": 281}, "notes_on_the_results": {"notes": ["The DFT code strained the relaxed crystal in HSEsol. Its largest moment is 7.13 μB. Its stresses are corrected for a coarse k-mesh by runs of r²SCAN. r²SCAN has next to no gap there, so a second coarse mesh checks that correction.", "Elastic constants in GPa (atoms relaxed under strains of about 2%, x along a and y in the plane of a and b): C₁₁ = 314, C₁₂ = 129, C₁₃ = 101, C₃₃ = 289, C₄₄ = 115, C₆₆ = 154.", "A polycrystal, by Hill's mean: bulk modulus 175 GPa, shear modulus 114 GPa, Young's modulus 281 GPa, Poisson's ratio 0.23.", "With 147 k-points on the coarse mesh in place of 64, the bulk and shear moduli are 175 and 113 GPa, and single strains' stiffnesses move by up to 2%.", "Held at HSEsol's lattice and not its own, and with its atoms relaxed, r²SCAN gives a bulk modulus of 185 GPa and a shear modulus of 109 GPa."], "on_the_method": {"caveats": ["The DFT code strained the relaxed crystal in HSEsol. Its largest moment is 7.13 μB. Its stresses are corrected for a coarse k-mesh by runs of r²SCAN.", "With 147 k-points on the coarse mesh in place of 64, the bulk and shear moduli are 175 and 113 GPa, and single strains' stiffnesses move by up to 2%."]}}, "run_times": {"this_calculation": ["r²SCAN relaxation in a fixed cell for the elastic constants, 5 runs (10 atoms, 1,176 k-points, spin-polarised): from 67 s (3 steps) to 7.7 min (5 steps) on 16 vCPUs, summing to 21 min.", "HSEsol relaxation in a fixed cell for the elastic constants, 5 runs (10 atoms, 64 k-points, spin-polarised): from 2.6 min (4 steps) to 8.2 min (5 steps) on 16 vCPUs, summing to 27 min.", "r²SCAN single point for the elastic constants, 9 runs (10 atoms, spin-polarised): from 7 s (64 k-points) to 12 s (147 k-points) on 4 vCPUs (AMD EPYC), summing to 93 s.", "r²SCAN single point for the elastic constants, 5 runs (10 atoms, 1,176 k-points, spin-polarised): 42 s to 2.2 min each on 16 vCPUs, summing to 6.2 min.", "HSEsol single point for the elastic constants, 4 runs (10 atoms, 147 k-points, spin-polarised): 1.9 to 6.5 min each on 16 vCPUs, summing to 17 min.", "Together these used 19 vCPU-hours."]}}